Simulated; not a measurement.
{"subject": "Segregation of Si in place of Ni to the coincidence interface of Si-terminated NiSi2(111) with O-terminated α-quartz SiO2(0001)", "series": ["Guests in place of Ni at the coincidence interface of Si-terminated NiSi2(111) with O-terminated α-quartz SiO2(0001), in which the guest changes", "Si in place of Ni at the interfaces of NiSi2 (fluorite), in which the other material or the faces that meet changes"], "method": "Plane-wave PAW r²SCAN, at a cutoff of 540 eV, with no spin–orbit coupling, zero-point energy or entropy. The periodic cell has 179 sites and one guest for every 0.88 nm² of the interface, 10.1 Å from its images. Its size is fixed, and its second interface, whose atoms are held, is 16.6 Å away across the NiSi2. The learned potential PET-MAD proposed forms at the interface from 40 starts. r²SCAN relaxed 7 of those forms, mostly the likeliest to be lowest. The perfect crystal, in a cell of 96 sites, was searched likewise. A guest beside a vacancy wasn't tried, and a large one may lie lower there. Nor was it tried on the sites of the SiO2 or inside that, where it may lie lower. Relaxations ran to 0.015 eV/Å, looser than the program's default, on 4 k-points with a Gaussian smearing of 0.25 eV. Each energy is a single point on 24 k-points, at a smearing of 0.15 eV, with a search for lower electronic states, extrapolated to no smearing. In those the program solves a few k-points and interpolates to the rest, which isn't its default, and the search's trials take a coarser mesh. The other cells' meshes are about as dense. The other methods are such single points on r²SCAN's lowest structures, scaled to their own volume of NiSi2: PBEsol (510 eV, lengths × 1.0007) and RPBE (510 eV, lengths × 1.0174). Neighbours are an element's atoms up to 1.25 times as far as its nearest. A segregation energy is a form's energy less that of the guest's lowest form in the perfect crystal, so a negative one means that the interface binds it. Whether the guest would dissolve or precipitate isn't tested.", "known_errors": "In our tests on 6 cases at interfaces, twice the area moved the lowest segregation energy by 0.04 eV on average (8% of the mean size, and at most 0.11 eV), and the change in the work of separation by 0.07 eV on average (8% of the mean size, and at most 0.18 eV). Harder searches on other potentials found a form over 0.05 eV lower, in the bulk or at the interface, in none of 20 random cases, and on the faces in 4 of 20. None of those tests had a compound wire or SiO2. ", "lab_check": "Too few measurements could be compared to pass or fail our segregation energies at interfaces. Against the only one, a loosely measured enthalpy at Al's interface with Al₂O₃, r²SCAN bound the guest too weakly, by 57% of the measured size.", "clean_interface": {"method": "r²SCAN", "surface_cells_of_wire_and_partner": [7, 4], "angle_between_their_shortest_lattice_vectors_deg": 19.1, "wire_strain_percent": 0, "partner_principal_strains_percent": [2.4, 2.4], "wire_thickness_A": 16.6, "partner_thickness_A": 10.9, "wire_atoms_in_a_full_layer": 21, "wire_atoms_added_at_the_interface": 6, "wires_outer_layers": [{"atoms": 27, "spacing_from_the_partners_first_layer_A": 3.17}], "pairs_across_the_interface": {"Ni-O": {"shortest_A": 3.16}, "Ni-Si": {"shortest_A": 3.82}, "Si-O": {"shortest_A": 1.61, "within_2.12_A": {"pairs_per_nm2": 9.1, "mean_A": 1.64}}, "Si-Si": {"shortest_A": 3.04}}, "a_layer_of_the_wire": "It has 3 planes, over which its values are means. The outermost plane is 1.77 Å from the partner's first layer.", "work_of_separation_J_m2": 5.64, "parted_face": "The faces keep the interface's own arrangement or number of atoms, so they aren't both perfect.", "work_of_adhesion_against_a_perfect_face_J_m2": 4.92, "work_of_parting_one_layer_within_the_wire_J_m2": 2.64, "bonds_that_the_partners_bare_face_formed_A": {"O-O": [1.61, 1.61, 1.61, 1.62]}, "partner": "Every layer of it has distorted, by 0.22 to 0.83 Å.", "found_by": "learned potentials' searches over translations and the number of the wire's formula units, with the lowest forms relaxed in r²SCAN. The orientation and termination were chosen, and the interface was kept sharp.", "antisites": "The clean interface already has Ni on a site of the crystal's Si (4.9 Å from the plane). Sites here are named by their atoms in the clean cell. So a guest or vacancy in such an atom's place is really on the other sublattice, and its binding includes that antisite's removal, while the other element in its place restores the crystal's order."}, "in_the_perfect_crystal": [{"form": "in place of Ni", "r²SCAN": {"site_without_the_guest": {"neighbours": "8 Si at a mean 2.33 Å", "Voronoi_volume_A3": 11.0}, "guest_to_neighbours_A": {"Si": [2.44, 2.44, 2.44, 2.44, 2.44, 2.44, 2.44, 2.44]}, "guest_Voronoi_volume_A3": 12.6, "largest_move_of_the_host_A": 0.11, "guest_Bader_charge_e": 0.21}}], "at_the_interface": [{"form": "in place of Ni, 1.3 Å from the plane", "such_places_per_nm2": 1.14, "r²SCAN": {"site_without_the_guest": {"neighbours": "6 Si at a mean 2.35 Å and 3 Ni at a mean 2.62 Å", "Voronoi_volume_A3": 13.1}, "guest_to_neighbours_A": {"Ni": [2.38, 2.43, 2.52], "Si": [2.39, 2.45, 2.5, 2.53, 2.55], "O": [3.22, 3.37, 3.37, 3.68]}, "guest_Voronoi_volume_A3": 15.1, "largest_move_of_the_host_A": 0.92, "guest_Bader_charge_e": 0.23, "segregation_energy_eV": -1.06}}, {"form": "off its site, 1.1 Å from the plane, with one Ni site (the roomiest) left empty 1.7 Å away", "such_places_per_nm2": 1.14, "r²SCAN": {"site_without_the_guest": {"neighbours": "7 Si at a mean 2.33 Å", "Voronoi_volume_A3": 13.3}, "guest_off_that_site_A": 1.73, "guest_to_neighbours_A": {"Si": [2.33, 2.34, 2.37, 2.5], "O": [3.16, 3.27, 3.32, 3.6]}, "guest_Voronoi_volume_A3": 19.1, "largest_move_of_the_host_A": 0.69, "guest_Bader_charge_e": 0.15}}, {"form": "in place of Ni, 2.9 Å from the plane", "such_places_per_nm2": 1.14, "r²SCAN": {"site_without_the_guest": {"neighbours": "7 Si at a mean 2.32 Å", "Voronoi_volume_A3": 12.5}, "guest_off_that_site_A": 0.34, "guest_to_neighbours_A": {"Si": [2.4, 2.41, 2.44, 2.5, 2.52, 2.55, 2.56]}, "guest_Voronoi_volume_A3": 15.0, "largest_move_of_the_host_A": 0.33, "guest_Bader_charge_e": -0.19}}, {"form": "in place of Ni, 2.9 Å from the plane", "such_places_per_nm2": 1.14, "r²SCAN": {"site_without_the_guest": {"neighbours": "7 Si at a mean 2.32 Å", "Voronoi_volume_A3": 13.2}, "guest_off_that_site_A": 0.39, "guest_to_neighbours_A": {"Si": [2.37, 2.38, 2.4, 2.52, 2.58, 2.6, 2.6]}, "guest_Voronoi_volume_A3": 16.4, "largest_move_of_the_host_A": 0.3, "guest_Bader_charge_e": -0.07}}, {"form": "off its site, 1.1 Å from the plane, with one Ni site left empty 2.3 Å away", "such_places_per_nm2": 1.14, "r²SCAN": {"site_without_the_guest": {"neighbours": "7 Si at a mean 2.34 Å and 2 Ni at a mean 2.56 Å", "Voronoi_volume_A3": 11.5}, "guest_off_that_site_A": 2.3, "guest_to_neighbours_A": {"Si": [2.24, 2.52, 2.59, 2.61], "Ni": [2.49]}, "guest_Voronoi_volume_A3": 18.8, "largest_move_of_the_host_A": 0.34, "guest_Bader_charge_e": 0.2}}, {"form": "in place of Ni, 2.9 Å from the plane", "such_places_per_nm2": 1.14, "r²SCAN": {"site_without_the_guest": {"neighbours": "7 Si at a mean 2.33 Å and 1 Ni at a mean 2.72 Å", "Voronoi_volume_A3": 12.3}, "guest_to_neighbours_A": {"Ni": [2.39], "Si": [2.41, 2.46, 2.46, 2.48, 2.53, 2.53, 2.74]}, "guest_Voronoi_volume_A3": 14.5, "largest_move_of_the_host_A": 0.3, "guest_Bader_charge_e": -0.3}}, {"form": "in place of Ni, 3.0 Å from the plane (the tightest site)", "such_places_per_nm2": 1.14, "r²SCAN": {"site_without_the_guest": {"neighbours": "8 Si at a mean 2.33 Å", "Voronoi_volume_A3": 11.1}, "guest_to_neighbours_A": {"Si": [2.33, 2.42, 2.43, 2.45, 2.47, 2.47, 2.48, 2.59]}, "guest_Voronoi_volume_A3": 13.0, "largest_move_of_the_host_A": 0.2, "guest_Bader_charge_e": -0.31}}], "lowest_form": {"segregation_energy_eV": {"r²SCAN": -1.06, "PBEsol": -0.91, "RPBE": -0.74}, "agreement": "The methods agree on the sign. In r²SCAN, PBEsol and RPBE the interface binds the guest. They span 0.32 eV, or 30% of the largest."}, "cohesion": {"method": "The cell is parted between its two materials by 13 Å of vacuum, with a dipole correction, and relaxed. The change in the work of separation is the guest's energy on the faces less that in its lowest form at the interface (Rice and Wang's measure), so a positive one strengthens it and a negative one embrittles it. This is ideal brittle parting, with no plasticity, and it matters only as far as the guest gathers there. r²SCAN relaxed 4 of the potential's forms on the faces. The two materials stay joined at the cell's second interface.", "lab_check": "This sort missed its lab check, of the sign of a guest's effect on adhesion. With the guest in the lowest form that counted on either face, r²SCAN (in some cases r²SCAN+rVV10) had the right sign in 12 of 13 cases where it lowers a measured adhesion, and in 6 of 11 where it raises one (3 of 11 before we found values on oxides' faces unsound, and stopped counting them). With the guest kept on the wire's face those were 9 of 13 and 9 of 11. Most of the measurements are loose, and a bare face can be far more reactive than a real one.", "doubts": ["The bare oxygen-rich face is far more reactive than a real one, and the lowest way of pairing its oxygens wasn't searched for."], "with_the_guest_on_the_face_of_the_wire": {"form": "in place of Ni, in the outermost plane of the face of NiSi2", "r²SCAN": {"site_without_the_guest": {"neighbours": "6 Si at a mean 2.39 Å and 3 Ni at a mean 2.56 Å", "Voronoi_volume_A3": 14.8}, "guest_off_that_site_A": 1.42, "guest_to_neighbours_A": {"Si": [2.36, 2.44, 2.47, 2.64, 2.68], "Ni": [2.42]}, "largest_move_of_the_host_A": 0.5, "guest_Bader_charge_e": 0.05, "change_in_work_function_eV": -0.26, "segregation_energy_eV": -2.55}, "change_in_work_of_separation_eV_per_guest": {"r²SCAN": -1.48, "PBEsol": -1.35, "RPBE": -1.3}, "at_this_coverage": {"r²SCAN": {"J_m2": -0.27, "percent_of_the_clean_work": -4.8}}, "agreement": "The methods agree on the sign. In r²SCAN, PBEsol and RPBE it lowers the work of this parting, which may not be the easiest. They span 0.18 eV, or 12% of the largest."}, "with_the_guest_on_the_face_of_the_other_material": "No value is given. That parting may be the easier one.", "notes_on_the_results": {"doubts": ["The clean NiSi2 parts more easily within itself, so this isn't where the joint would break, and its own atoms may also gain by staying on the other face."]}}, "structure": {"about": "The lowest form at the interface, relaxed in r²SCAN, in Å, from the guest outwards. The interface is normal to z.", "cell": [[9.52, 3.298, 0.0], [-7.616, 6.596, 0.0], [-0.195, -0.336, 27.53]], "atoms": "Si 0.00 0.00 0.00; Ni 0.01 2.19 -0.93; Si -0.51 -1.79 1.50; Ni 1.73 -0.90 -1.46; Si -0.09 -2.35 -0.71; Si -2.06 1.27 -0.63; Ni -1.81 -0.89 -1.50; Si -0.03 0.35 -2.51; Si 2.09 1.28 -0.71; Si -0.04 2.92 1.22; O 0.96 2.10 2.24; O 2.40 -0.27 2.34; O -1.96 -1.61 2.23; O 0.43 -2.68 2.48; Si 1.70 0.97 3.16; Si 3.74 -0.55 1.40; O -1.42 3.16 2.07; O 0.61 0.23 4.09; Si 1.91 -3.14 -2.13; Si 3.79 -1.91 -0.61; O -3.69 0.44 2.15; Ni 0.01 2.35 -3.60; Si 1.87 -0.96 -3.76; Si -1.85 -3.18 -2.24; Si -2.93 -0.65 3.10; Si -3.71 -2.07 -0.81; Si 1.73 3.28 -2.23; Si -1.86 -0.99 -3.80; Si -1.66 3.38 -2.21; Si -3.76 0.19 -2.22; Si 4.00 1.68 0.66; Si 3.83 0.04 -2.21; Si 0.09 4.58 -0.50; O -2.03 0.16 4.17; Ni 0.04 -4.41 -1.56; Ni -3.74 2.47 -1.49; Ni 0.00 0.03 -4.73; Ni 3.88 2.31 -1.65; Si -0.67 0.02 5.05; O 2.85 1.76 3.99; Si 0.75 -4.03 3.31; Si -5.17 0.58 1.44; O 4.95 -1.07 2.37; Si 1.83 1.29 -5.27; Si -1.80 1.31 -5.28; Si 0.02 -4.29 -3.81; Si 0.01 -2.12 -5.33; O -4.03 -1.59 3.84; Si -5.61 1.24 -0.79; Si -3.77 2.36 -3.75; Ni 1.92 -3.15 -4.52; Ni -3.72 0.16 -4.55; Ni -1.90 -3.20 -4.57; Ni 3.77 0.14 -4.53; O -0.64 -1.45 5.72; Si 3.85 2.35 -3.87; O 1.64 -3.56 4.57; Ni 5.81 -0.99 -1.51; O -0.61 -4.76 3.76; Ni -1.98 3.48 -4.61; Ni 2.01 3.47 -4.61; O -0.63 1.16 6.18; O 4.09 -3.15 3.65; O 0.74 3.41 5.68; Si 3.15 -3.15 4.97; Si 4.22 1.84 4.85; Si 5.43 -2.43 3.09; O -6.07 1.47 2.44; O 3.14 -1.70 5.69; Si -3.81 -2.07 -5.27; Si 3.79 -2.04 -5.31; Si 0.01 4.42 -5.23; Si 5.71 -0.98 -3.78; Si -0.01 0.16 -6.95; Si 0.02 2.49 6.82; O -1.73 -3.88 5.95; O 4.18 0.68 5.97; Si -1.18 -2.59 6.74; O -3.91 2.33 5.98; O -5.13 -0.02 5.56; Si 3.61 -0.60 6.77; Si 1.91 -3.14 -6.85; Si -1.90 -3.18 -6.87; Si 3.78 0.16 -6.84; Si -3.77 0.17 -6.85; Si -5.65 1.26 -5.28; Ni 0.00 -2.06 -7.65; Si 1.91 3.44 -6.89; Si -1.91 3.45 -6.88; O 6.41 -2.06 4.31; Ni 1.91 1.25 -7.68; Ni -1.91 1.28 -7.68; O 2.35 -0.22 7.71; Si -4.56 1.02 6.67; O -2.46 -2.05 7.56; O -1.17 3.37 7.44; O 0.05 -3.05 7.68; O -3.36 0.40 7.55; O 1.10 2.06 7.94; Si -1.91 -0.95 -8.38; Si 1.89 -0.95 -8.45; Ni -3.81 -2.05 -7.59; Si 0.00 2.35 -8.44; Ni 3.79 -2.03 -7.65; Ni 0.00 4.53 -7.65; Si 1.64 0.77 8.77; Si -3.11 -0.90 8.48; O 4.82 -1.15 7.67; Si 0.00 -4.25 -8.40; Si 7.87 -1.82 4.94; Si 0.91 -4.16 8.48; Si 3.82 2.37 -8.38; O 0.38 0.09 9.53; Si -3.81 2.37 -8.43; Ni -5.70 1.27 -7.61; O -5.85 1.47 7.52; O -2.10 -0.69 9.71; O 1.96 -3.32 9.39; Si -0.01 -2.03 -9.98; Si 5.70 -0.94 -8.39; O -4.59 -1.23 9.04; Si 1.91 1.25 -10.01; Si -1.93 1.29 -10.01; O -2.96 3.38 9.26; O 2.68 1.20 9.92; Si 5.68 -2.26 8.46; Si -0.84 -0.17 10.55; Si -3.80 -2.03 -9.94; Si 3.79 -2.02 -9.99; Ni -1.92 -0.93 -10.67; Ni 1.89 -0.97 -10.77; Si -0.02 4.56 -9.99; Ni 0.00 2.34 -10.77; Si 3.36 -3.38 10.20; Si 4.05 1.90 10.39; O -0.96 -3.39 10.82; Ni -0.02 -4.21 -10.69; O -1.39 1.12 11.37; Si -0.02 0.12 -11.55; Si -5.72 1.29 -9.96; Ni 3.84 2.38 -10.68; O 6.77 -1.48 9.36; Ni -3.85 2.39 -10.73; O -0.36 -1.18 11.77; O -4.20 1.81 10.98; O 3.41 -2.16 11.28; Si 3.80 0.18 -11.47; Si -1.92 -3.11 -11.54; Si 1.94 3.50 -11.44; O 0.25 4.03 11.42; O -7.72 1.42 9.25; Ni 5.70 -0.91 -10.69; Si -3.80 0.19 -11.55; Si -1.93 3.49 -11.50; Si 1.85 -3.16 -11.68; O 4.98 0.97 11.34; Si -0.45 -2.80 12.28; O -5.91 -0.04 11.18; Si -2.08 1.11 12.89; Si 8.15 -1.54 10.21; Si -5.16 1.10 12.14; Si -1.92 -0.90 -13.09; Si 1.73 0.99 13.14; Si 1.84 -1.03 -13.19; Si -0.08 2.38 -13.15; Si 3.54 -2.31 12.92; Si -0.22 4.23 13.00; Si -4.08 -2.30 12.92; Ni -0.21 -0.16 13.75; Si -0.08 -4.24 -13.11; Si 3.83 2.43 -13.11; Si -3.88 2.44 -13.13; Ni 1.57 -3.59 13.51; Ni 1.83 3.45 -13.61; Ni 3.74 0.17 -13.68; Ni -3.95 -0.07 13.72; Ni -1.97 3.55 -13.73; Ni -2.16 -3.39 13.74; Si 5.67 -0.86 -13.17"}, "run_times": ["relaxations with the learned potential PET-MAD, which propose the guest's sites, 3 runs (96 to 179 atoms): 89 to 780 s each on 16 vCPUs (AMD EPYC).", "r²SCAN relaxation, 12 runs (96 to 179 atoms): 119 to 1,412 s each on 8 vCPUs (AMD EPYC, Intel Xeon).", "r²SCAN single point, with a search for lower electronic states, in the DFT code, 2 runs (96 atoms): 524 to 664 s each on 8 vCPUs (AMD EPYC).", "PBEsol stresses of the perfect crystal, for its lattice, in the DFT code (3 atoms): 6 s on 16 vCPUs (AMD EPYC).", "PBEsol single point, with a search for lower electronic states, in the DFT code, 2 runs (96 atoms): 249 to 288 s each on 8 vCPUs (AMD EPYC, Intel Xeon).", "RPBE stresses of the perfect crystal, for its lattice, in the DFT code (3 atoms): 6 s on 16 vCPUs (AMD EPYC).", "RPBE single point, with a search for lower electronic states, in the DFT code, 2 runs (96 atoms): 305 to 368 s each on 8 vCPUs (AMD EPYC, Intel Xeon).", "r²SCAN single point, with a search for lower electronic states, in the DFT code, 11 runs (179 atoms): 727 to 3,480 s each on 16 vCPUs (AMD EPYC, Intel Xeon).", "PBEsol single point, with a search for lower electronic states, in the DFT code, 3 runs (179 atoms): 385 to 415 s each on 16 vCPUs (AMD EPYC, Intel Xeon).", "RPBE single point, with a search for lower electronic states, in the DFT code, 3 runs (179 atoms): 394 to 567 s each on 16 vCPUs (AMD EPYC, Intel Xeon).", "r²SCAN relaxation, 9 runs (179 atoms): 261 to 710 s each on 16 vCPUs (AMD EPYC, Intel Xeon).", "PBEsol single point, with a search for lower electronic states, in the DFT code, 2 runs (179 atoms): 32 to 46 s each on one H100.", "RPBE single point, with a search for lower electronic states, in the DFT code, 2 runs (179 atoms): 33 to 34 s each on one H100."]}